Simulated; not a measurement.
{"formula": "InNpO4", "space_group": "Cmmm", "property": "Mössbauer parameters", "of": {"nucleus": "237Np"}, "method": {"name": "r²SCAN", "program": "dft", "known_error": "In our tests its isomer shifts missed 6 measured ones by 6 mm/s on average, of a range of 92."}, "notes": ["The parameters are for atoms at rest. They are calculated with harder PAW data than usual. Velocities are for the γ ray of 59.54 keV. They are calculated without the U, on the structure and in the magnetic order that r²SCAN+U gave. The coupling is eQVzz, for the ground level's tabulated quadrupole moment Q of +3886 mb (Stone, IAEA, INDC(NDS)-0833, 2021).", "The isomer shift is against NpAl₂, from the density at the nucleus by a straight line that is fitted to the measured shifts of 6 sites. So few sites, of which only one is in a metal, make the known error itself unsure. The one of Np(VI) was missed by 16 mm/s when it was left out of the fit. We haven't compared this nucleus's calculated couplings with measured ones.", "Spin–orbit coupling is left out, which can move the gradients at and beside In and Np. In our tests it moved some heavy elements' by next to nothing, and Bi's in Bi₂Se₃ by over half.", "The gradients are those of the magnetic state, whose order, uneven filling of the orbitals or slight distortion can give a site a gradient or an asymmetry that the structure's symmetry forbids.", "The remaining notes are on the crystal's structure and ground state.", "The ground state's moments on neptunium are the spins alone, without the orbital moments that spin–orbit coupling brings. The real moments on neptunium, and their order, may be quite different, or they may vanish.", "r²SCAN+U can choose the wrong magnetic order, or give one to a crystal that really has none."], "caution": "The crystal's structure or ground state is in some doubt; see the notes after the results.", "values": {"sites": {"Np": {"isomer_shift_mm_per_s": -35, "quadrupole_coupling_mm_per_s": null}}}, "structure": {"cell": {"a": 6.826, "b": 6.899, "c": 3.505}, "sites": [["In", "2a", 0, 0, 0], ["Np", "2c", 0.5, 0, 0.5], ["O", "4h", 0.1995, 0, 0.5], ["O", "4i", 0, 0.3067, 0]], "relaxed_in": "r²SCAN+U (U = 1 eV on Np)", "starting_structure": "a calculated one from the Alexandria database"}, "ground_state": {"method": "r²SCAN+U", "program": "dft", "energy_above_hull_meV_per_atom": 44, "magnetic_order": "antiferromagnetic"}, "notes_on_the_results": {"notes": ["At Np the calculation gives a quadrupole coupling eQVzz of −91.66 mm/s, from Vzz = −46.8 along c and η = 0.62, with Vzz in 10²¹ V/m².", "No quadrupole coupling is given as a value, since the f shell may be partly filled, and this calculation can't be relied on for which of its orbitals are filled.", "No hyperfine field is given, since at Np it usually comes mostly from the 5f electrons' orbital moment, which needs spin–orbit coupling.", "The remaining notes are on the crystal's structure and ground state.", "An order of the f orbitals strains the crystal by up to 0.8% and shifts atoms by up to 0.07 Å, which is averaged out in the structure that is given.", "The electrons with a U may settle in several states, and this is the lowest that a search found in this cell."]}, "run_times": {"this_property": ["r²SCAN single point (12 atoms, 60 k-points, spin-polarised): 62 s on 4 vCPUs (Intel Xeon).", "r²SCAN single point (12 atoms, 224 k-points, spin-polarised): 48 s on 16 vCPUs (Intel Xeon).", "r²SCAN single point with electric field gradients (12 atoms, 224 k-points, spin-polarised, 800 eV cutoff): 2.0 min on 16 vCPUs (Intel Xeon).", "Together these used 48 vCPU-minutes."]}}